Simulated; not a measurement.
{"material": "amorphous HfO₂ on InP", "family": "amorphous insulators on silicon, germanium and other cubic channels", "design": {"channel": "InP", "host": "Hf", "guest": null, "share": 0.5, "nitrogen": 0}, "what": "one periodic stack of amorphous HfO₂ and InP(001), with two interfaces", "formula": "Hf46In48O104P40", "method": "A stack is periodic, with two abrupt interfaces on InP(001), and has no native oxide, interlayer, hydrogen or fixed charge. Both of the channel's faces end in In. The insulator has just enough extra anions to take the electrons of the faces' cut bonds. The insulator was melted and quenched between the faces by the learned potential PET-MAD, with every mass set to 25 u, under restraints that keep the channel whole, its back bonds free of anions, the anions apart and the film unpolarised. Then r²SCAN relaxed it for up to about eight steps at one k-point, with the channel's inner planes held, and lined up the two sides by the potentials at their atoms. The insulator's edges are medians over 6 cells of the glass alone, which PET-MAD quenched and r²SCAN relaxed. They are from PBE0 with 1/ε∞ of exact exchange, in one snapshot of PET-MAD's zero-point and 300 K vibrations. The channel's edges are HSE06's at r²SCAN's lattice, with the valence edge raised as spin–orbit coupling raises r²SCAN's. The code is our DFT code, but for the channel's lattice and spin–orbit shift and the glass's ε∞, which are VASP's.", "check_against_measurements": {"summary": "This method failed its check, against internal photoemission from one group on 12 channels and photoemission from seven groups on silicon. Between channels, a change in the insulator's conduction edge over the channel's valence edge was 0.68 eV off (root mean square), where 0.5 was allowed and predicting no change gives 0.70. A change of insulator was 0.69 eV off for electrons, against 0.64, and 0.87 for holes, against 0.92. Without silica, both were about twice as far off as predicting no change. Against internal photoemission, the conduction edges of insulators other than silica lay 0.5 eV too low on silicon, on average, and 0.5 eV too high on germanium. Barriers for holes were 0.7 eV too high on average, and Al₂O₃'s and HfO₂'s on silicon 0.9 to 2.3 eV too high. Nine of the alloy channels weren't compared, SiGe among them. The channel's gap, which the barrier for electrons subtracts, is unchecked, as are the density, the permittivity and the bonds.", "properties": {}}, "caveats": ["The potential feels no long-range field, and it sets where the ions near the interface end up, and so the interface's dipole. Melting eight pairs again in r²SCAN moved their mean barriers by up to 0.7 eV, and the standard errors leave that out.", "A stack has a gap if r²SCAN gives it over 0.3 eV at its one k-point. The others are averaged in, and the mean is unsound if they are the majority.", "By our own rule, a cell is partly crystallised if its cations' strongest Bragg peak is over half a perfect crystal's. Glassy ones have 0.15 to 0.4 of it, and some lie between.", "The hybrid's gaps of these glasses can miss those of real films by about 2 eV either way. Silica's is 9.9 eV against a measured 8.9 (Afanas'ev and Stesmans, 2000)."], "this_stack": {"electron_barrier_ev": 2.385, "hole_barrier_ev": 2.519, "r2scan_gap_at_one_k_point_ev": 1.735}, "mean_of_all_stacks": {"electron_barrier_ev": 2.655, "hole_barrier_ev": 2.249, "percent_with_a_gap": 100.0}, "partly_crystallised": false, "strongest_bragg_peak_of_the_cations": 0.283, "mean_atom_of_the_channel_faces": {"bonds_to_insulator_anions": 2.312, "bonds_to_insulator_cations": 0.062, "bonds_along_the_face": 0.0, "share_with_under_four_bonds": 0.0}, "largest_force_left_ev_angstrom": 0.176, "quench_ps": 13.8, "structure_from_learned_potential": {"lattice_angstrom": [[11.81, 0.0, 0.0], [0.0, 11.81, 0.0], [0.0, 0.0, 31.326]], "sites_fractional": [["In", 0.97, 0.0021, 0.4673], ["In", 0.231, 0.2004, 0.4734], ["In", 0.0008, 0.4396, 0.482], ["In", 0.2904, 0.786, 0.4752], ["In", 0.5236, 0.9919, 0.4622], ["In", 0.7243, 0.2548, 0.4712], ["In", 0.5166, 0.5304, 0.4798], ["In", 0.7722, 0.728, 0.4639], ["P", 0.1411, 0.3619, 0.4289], ["P", 0.379, 0.1154, 0.4244], ["P", 0.1301, 0.8793, 0.4292], ["P", 0.3823, 0.6332, 0.4275], ["P", 0.6122, 0.3872, 0.4256], ["P", 0.8642, 0.1414, 0.4224], ["P", 0.6431, 0.8611, 0.4194], ["P", 0.9002, 0.5961, 0.4249], ["In", 0.0029, 0.2532, 0.377], ["In", 0.2469, 0.9954, 0.3769], ["In", 0.0065, 0.748, 0.3803], ["In", 0.255, 0.5059, 0.3795], ["In", 0.4991, 0.2516, 0.3776], ["In", 0.7529, 0.0033, 0.3755], ["In", 0.5015, 0.7494, 0.376], ["In", 0.7519, 0.4995, 0.3777], ["P", 0.125, 0.125, 0.3299], ["P", 0.375, 0.375, 0.3299], ["P", 0.125, 0.625, 0.3299], ["P", 0.375, 0.875, 0.3299], ["P", 0.625, 0.125, 0.3299], ["P", 0.875, 0.375, 0.3299], ["P", 0.625, 0.625, 0.3299], ["P", 0.875, 0.875, 0.3299], ["In", 0.0, 0.0, 0.2827], ["In", 0.25, 0.25, 0.2827], ["In", 0.0, 0.5, 0.2827], ["In", 0.25, 0.75, 0.2827], ["In", 0.5, 0.0, 0.2827], ["In", 0.75, 0.25, 0.2827], ["In", 0.5, 0.5, 0.2827], ["In", 0.75, 0.75, 0.2827], ["P", 0.125, 0.375, 0.2356], ["P", 0.375, 0.125, 0.2356], ["P", 0.125, 0.875, 0.2356], ["P", 0.375, 0.625, 0.2356], ["P", 0.625, 0.375, 0.2356], ["P", 0.875, 0.125, 0.2356], ["P", 0.625, 0.875, 0.2356], ["P", 0.875, 0.625, 0.2356], ["In", 0.0, 0.25, 0.1885], ["In", 0.25, 0.0, 0.1885], ["In", 0.0, 0.75, 0.1885], ["In", 0.25, 0.5, 0.1885], ["In", 0.5, 0.25, 0.1885], ["In", 0.75, 0.0, 0.1885], ["In", 0.5, 0.75, 0.1885], ["In", 0.75, 0.5, 0.1885], ["P", 0.125, 0.125, 0.1414], ["P", 0.375, 0.375, 0.1414], ["P", 0.125, 0.625, 0.1414], ["P", 0.375, 0.875, 0.1414], ["P", 0.625, 0.125, 0.1414], ["P", 0.875, 0.375, 0.1414], ["P", 0.625, 0.625, 0.1414], ["P", 0.875, 0.875, 0.1414], ["In", 0.001, 0.0005, 0.0923], ["In", 0.2511, 0.2502, 0.0945], ["In", 0.9978, 0.5036, 0.0968], ["In", 0.2487, 0.7503, 0.0925], ["In", 0.5023, 0.002, 0.0953], ["In", 0.7446, 0.2542, 0.0947], ["In", 0.4952, 0.5011, 0.0917], ["In", 0.7468, 0.7577, 0.0936], ["P", 0.1247, 0.382, 0.0522], ["P", 0.3842, 0.1301, 0.0484], ["P", 0.14, 0.8867, 0.0409], ["P", 0.361, 0.6182, 0.0422], ["P", 0.6261, 0.3791, 0.0449], ["P", 0.8687, 0.128, 0.0491], ["P", 0.6312, 0.8902, 0.0461], ["P", 0.8858, 0.6387, 0.0505], ["In", 0.984, 0.2741, 0.0089], ["In", 0.2945, 0.9937, 0.9955], ["In", 0.0264, 0.7388, 0.0018], ["In", 0.2215, 0.4976, 0.9938], ["In", 0.5198, 0.2351, 0.9985], ["In", 0.7483, 0.0214, 0.9948], ["In", 0.4947, 0.7584, 0.008], ["In", 0.7569, 0.5181, 0.006], ["O", 0.2437, 0.5711, 0.7807], ["O", 0.4368, 0.8815, 0.5053], ["O", 0.9028, 0.4497, 0.714], ["O", 0.9564, 0.4257, 0.6316], ["O", 0.5252, 0.8568, 0.8439], ["O", 0.6567, 0.3473, 0.921], ["O", 0.1026, 0.8657, 0.8199], ["O", 0.8803, 0.3946, 0.9808], ["O", 0.9525, 0.2358, 0.8623], ["O", 0.6563, 0.6126, 0.6944], ["Hf", 0.2653, 0.2356, 0.9222], ["Hf", 0.8573, 0.86, 0.9034], ["O", 0.4379, 0.4866, 0.7637], ["O", 0.7775, 0.5528, 0.9377], ["Hf", 0.3687, 0.4259, 0.652], ["O", 0.0956, 0.5565, 0.698], ["O", 0.9093, 0.9949, 0.6854], ["O", 0.863, 0.0319, 0.5362], ["Hf", 0.1895, 0.6778, 0.6645], ["Hf", 0.0965, 0.1348, 0.5594], ["Hf", 0.5698, 0.4633, 0.7207], ["O", 0.8243, 0.2187, 0.9257], ["O", 0.3282, 0.0851, 0.9419], ["O", 0.0923, 0.9726, 0.5762], ["O", 0.474, 0.2338, 0.5353], ["O", 0.7132, 0.8107, 0.9258], ["O", 0.5754, 0.6513, 0.7815], ["O", 0.877, 0.4742, 0.5261], ["Hf", 0.3944, 0.651, 0.7484], ["O", 0.2247, 0.3293, 0.6683], ["O", 0.9713, 0.1973, 0.6002], ["Hf", 0.3891, 0.1464, 0.5786], ["Hf", 0.7379, 0.5638, 0.5489], ["O", 0.7097, 0.3947, 0.6858], ["O", 0.039, 0.3208, 0.5345], ["Hf", 0.4999, 0.6835, 0.8441], ["O", 0.0701, 0.1107, 0.8024], ["O", 0.4329, 0.2934, 0.946], ["O", 0.7696, 0.4418, 0.5964], ["Hf", 0.8349, 0.8637, 0.5477], ["O", 0.2858, 0.1003, 0.8225], ["O", 0.2585, 0.5481, 0.6259], ["O", 0.8307, 0.6986, 0.5354], ["O", 0.2496, 0.6923, 0.5273], ["O", 0.4039, 0.495, 0.5338], ["O", 0.5218, 0.5306, 0.932], ["Hf", 0.9591, 0.5996, 0.7394], ["Hf", 0.5539, 0.6572, 0.6382], ["O", 0.1136, 0.6148, 0.9644], ["O", 0.2555, 0.1785, 0.5392], ["Hf", 0.3172, 0.4385, 0.8122], ["O", 0.1641, 0.6437, 0.8657], ["O", 0.087, 0.815, 0.6578], ["O", 0.6451, 0.6413, 0.4986], ["O", 0.8152, 0.6925, 0.7724], ["O", 0.7833, 0.25, 0.5367], ["O", 0.4134, 0.8787, 0.968], ["O", 0.749, 0.1722, 0.6875], ["O", 0.6693, 0.9044, 0.7689], ["O", 0.54, 0.0819, 0.7953], ["Hf", 0.5152, 0.373, 0.5662], ["Hf", 0.0345, 0.63, 0.9048], ["O", 0.446, 0.5741, 0.6875], ["O", 0.7641, 0.8418, 0.6989], ["O", 0.7863, 0.8736, 0.8427], ["Hf", 0.6394, 0.6533, 0.9285], ["O", 0.4766, 0.3469, 0.6915], ["O", 0.5242, 0.8363, 0.635], ["O", 0.9126, 0.2888, 0.7854], ["O", 0.1419, 0.138, 0.8919], ["O", 0.4253, 0.519, 0.8519], ["O", 0.64, 0.1027, 0.4908], ["O", 0.8632, 0.9975, 0.944], ["O", 0.3538, 0.9669, 0.5812], ["O", 0.2099, 0.1187, 0.6174], ["O", 0.2133, 0.3723, 0.9504], ["Hf", 0.753, 0.5388, 0.8124], ["Hf", 0.8961, 0.1262, 0.8123], ["Hf", 0.6124, 0.1478, 0.6441], ["O", 0.8848, 0.8582, 0.4846], ["O", 0.2709, 0.761, 0.6147], ["Hf", 0.4377, 0.1791, 0.8262], ["O", 0.5991, 0.0181, 0.695], ["O", 0.3003, 0.9657, 0.6718], ["O", 0.6955, 0.428, 0.7674], ["Hf", 0.4931, 0.3948, 0.8999], ["Hf", 0.6678, 0.75, 0.7403], ["O", 0.5596, 0.2661, 0.8588], ["Hf", 0.1876, 0.2165, 0.7787], ["O", 0.0579, 0.1725, 0.9647], ["Hf", 0.9022, 0.3469, 0.5719], ["O", 0.9386, 0.7279, 0.8629], ["O", 0.6575, 0.6189, 0.8589], ["O", 0.3451, 0.3078, 0.8706], ["O", 0.4828, 0.71, 0.5754], ["Hf", 0.1903, 0.7165, 0.8114], ["O", 0.6065, 0.2787, 0.6082], ["O", 0.0887, 0.1054, 0.496], ["O", 0.8933, 0.6571, 0.6813], ["O", 0.6338, 0.6573, 0.9928], ["O", 0.9659, 0.7655, 0.9407], ["Hf", 0.4635, 0.9231, 0.6833], ["Hf", 0.8097, 0.3013, 0.732], ["O", 0.5378, 0.0471, 0.8833], ["O", 0.552, 0.0579, 0.584], ["Hf", 0.9297, 0.8257, 0.8077], ["Hf", 0.3373, 0.6204, 0.5707], ["Hf", 0.662, 0.1781, 0.9021], ["O", 0.2391, 0.1318, 0.7284], ["O", 0.6703, 0.9046, 0.548], ["Hf", 0.6375, 0.9746, 0.8288], ["O", 0.9836, 0.4708, 0.8931], ["O", 0.9271, 0.5201, 0.7968], ["Hf", 0.5021, 0.8827, 0.5662], ["Hf", 0.8906, 0.1323, 0.6508], ["O", 0.3563, 0.2863, 0.7857], ["O", 0.1558, 0.3672, 0.8237], ["O", 0.8911, 0.9697, 0.7754], ["O", 0.2851, 0.9114, 0.8776], ["O", 0.7709, 0.1484, 0.7654], ["Hf", 0.0636, 0.3845, 0.687], ["Hf", 0.1609, 0.01, 0.8503], ["O", 0.6274, 0.4403, 0.5269], ["O", 0.752, 0.0997, 0.8536], ["O", 0.8792, 0.8482, 0.6077], ["O", 0.1152, 0.3354, 0.7429], ["O", 0.9759, 0.9928, 0.8699], ["Hf", 0.9686, 0.1258, 0.9148], ["O", 0.0452, 0.7172, 0.7711], ["O", 0.3762, 0.3074, 0.6065], ["O", 0.949, 0.2474, 0.6922], ["Hf", 0.7583, 0.007, 0.7278], ["O", 0.4858, 0.7391, 0.9057], ["Hf", 0.2137, 0.9228, 0.6165], ["Hf", 0.9136, 0.8253, 0.6651], ["Hf", 0.2859, 0.1632, 0.6714], ["O", 0.2739, 0.7233, 0.7135], ["O", 0.4977, 0.7902, 0.7209], ["Hf", 0.8071, 0.5087, 0.6543], ["Hf", 0.9872, 0.3854, 0.8329], ["Hf", 0.7103, 0.0955, 0.5496], ["O", 0.3618, 0.7364, 0.8052], ["O", 0.4403, 0.1215, 0.6503], ["O", 0.4891, 0.5093, 0.6126], ["O", 0.8008, 0.4223, 0.8528], ["O", 0.6275, 0.1234, 0.9641], ["O", 0.7554, 0.0876, 0.6142], ["Hf", 0.435, 0.9103, 0.9027], ["O", 0.7041, 0.6325, 0.6124], ["Hf", 0.8249, 0.3951, 0.9183]]}, "structure_after_r2scan": {"lattice_angstrom": [[11.81, 0.0, 0.0], [0.0, 11.81, 0.0], [0.0, 0.0, 31.326]], "sites_fractional": [["In", 0.9775, 0.9978, 0.4598], ["In", 0.2292, 0.2017, 0.4893], ["In", 0.9844, 0.4636, 0.4776], ["In", 0.2827, 0.7804, 0.476], ["In", 0.5169, 0.0041, 0.465], ["In", 0.7312, 0.2685, 0.4778], ["In", 0.5, 0.5239, 0.4732], ["In", 0.7585, 0.7344, 0.4653], ["P", 0.1338, 0.3569, 0.4331], ["P", 0.3659, 0.1209, 0.4283], ["P", 0.1315, 0.8754, 0.4268], ["P", 0.3691, 0.634, 0.4246], ["P", 0.6123, 0.3807, 0.4249], ["P", 0.8594, 0.1435, 0.423], ["P", 0.6347, 0.8689, 0.4214], ["P", 0.8914, 0.6092, 0.424], ["In", 0.0032, 0.2516, 0.3787], ["In", 0.2503, 0.9994, 0.3771], ["In", 0.0046, 0.7487, 0.3783], ["In", 0.2452, 0.4947, 0.3807], ["In", 0.4945, 0.247, 0.3789], ["In", 0.7515, 0.004, 0.3763], ["In", 0.5001, 0.7499, 0.3766], ["In", 0.749, 0.4968, 0.3779], ["P", 0.125, 0.125, 0.3299], ["P", 0.375, 0.375, 0.3299], ["P", 0.125, 0.625, 0.3299], ["P", 0.375, 0.875, 0.3299], ["P", 0.625, 0.125, 0.3299], ["P", 0.875, 0.375, 0.3299], ["P", 0.625, 0.625, 0.3299], ["P", 0.875, 0.875, 0.3299], ["In", 0.0, 0.0, 0.2827], ["In", 0.25, 0.25, 0.2827], ["In", 0.0, 0.5, 0.2827], ["In", 0.25, 0.75, 0.2827], ["In", 0.5, 0.0, 0.2827], ["In", 0.75, 0.25, 0.2827], ["In", 0.5, 0.5, 0.2827], ["In", 0.75, 0.75, 0.2827], ["P", 0.125, 0.375, 0.2356], ["P", 0.375, 0.125, 0.2356], ["P", 0.125, 0.875, 0.2356], ["P", 0.375, 0.625, 0.2356], ["P", 0.625, 0.375, 0.2356], ["P", 0.875, 0.125, 0.2356], ["P", 0.625, 0.875, 0.2356], ["P", 0.875, 0.625, 0.2356], ["In", 0.0, 0.25, 0.1885], ["In", 0.25, 0.0, 0.1885], ["In", 0.0, 0.75, 0.1885], ["In", 0.25, 0.5, 0.1885], ["In", 0.5, 0.25, 0.1885], ["In", 0.75, 0.0, 0.1885], ["In", 0.5, 0.75, 0.1885], ["In", 0.75, 0.5, 0.1885], ["P", 0.125, 0.125, 0.1414], ["P", 0.375, 0.375, 0.1414], ["P", 0.125, 0.625, 0.1414], ["P", 0.375, 0.875, 0.1414], ["P", 0.625, 0.125, 0.1414], ["P", 0.875, 0.375, 0.1414], ["P", 0.625, 0.625, 0.1414], ["P", 0.875, 0.875, 0.1414], ["In", 0.9996, 0.0007, 0.0916], ["In", 0.2501, 0.2503, 0.094], ["In", 0.9979, 0.5031, 0.0956], ["In", 0.2467, 0.7494, 0.092], ["In", 0.5029, 0.0011, 0.0956], ["In", 0.7443, 0.2537, 0.0933], ["In", 0.4937, 0.5003, 0.0908], ["In", 0.7479, 0.7553, 0.0936], ["P", 0.1249, 0.3822, 0.0495], ["P", 0.3793, 0.1227, 0.0488], ["P", 0.1309, 0.8784, 0.0395], ["P", 0.357, 0.6176, 0.041], ["P", 0.6185, 0.373, 0.043], ["P", 0.8688, 0.1276, 0.046], ["P", 0.6309, 0.8881, 0.0458], ["P", 0.8792, 0.6329, 0.048], ["In", 0.9808, 0.2784, 0.0057], ["In", 0.2899, 0.9817, 0.9969], ["In", 0.0146, 0.734, 0.9971], ["In", 0.2176, 0.5004, 0.9896], ["In", 0.5071, 0.2278, 0.9963], ["In", 0.7417, 0.0198, 0.9931], ["In", 0.4928, 0.7588, 0.0079], ["In", 0.7461, 0.5146, 0.0036], ["O", 0.2299, 0.5395, 0.7795], ["O", 0.4291, 0.8713, 0.5018], ["O", 0.872, 0.4199, 0.7106], ["O", 0.9379, 0.4071, 0.6315], ["O", 0.5096, 0.8367, 0.8405], ["O", 0.6361, 0.3309, 0.9198], ["O", 0.0825, 0.8393, 0.8166], ["O", 0.8646, 0.3869, 0.978], ["O", 0.9325, 0.2101, 0.8589], ["O", 0.6371, 0.5781, 0.6913], ["Hf", 0.2293, 0.2262, 0.9231], ["Hf", 0.8375, 0.8467, 0.8986], ["O", 0.4218, 0.4514, 0.7594], ["O", 0.7603, 0.5409, 0.9338], ["Hf", 0.3344, 0.3941, 0.6467], ["O", 0.0732, 0.5216, 0.698], ["O", 0.8751, 0.9727, 0.6729], ["O", 0.8691, 0.0113, 0.5678], ["Hf", 0.1678, 0.6442, 0.6662], ["Hf", 0.0601, 0.0691, 0.5644], ["Hf", 0.5499, 0.4352, 0.7157], ["O", 0.8066, 0.2038, 0.9234], ["O", 0.2913, 0.0872, 0.9472], ["O", 0.0842, 0.9035, 0.5683], ["O", 0.4019, 0.23, 0.5218], ["O", 0.6893, 0.7999, 0.9185], ["O", 0.5493, 0.6272, 0.7769], ["O", 0.824, 0.4335, 0.5076], ["Hf", 0.3755, 0.6164, 0.7462], ["O", 0.2015, 0.2869, 0.6652], ["O", 0.9694, 0.1931, 0.5987], ["Hf", 0.3864, 0.1266, 0.5763], ["Hf", 0.7185, 0.5412, 0.5415], ["O", 0.6801, 0.3535, 0.6747], ["O", 0.0335, 0.3921, 0.5354], ["Hf", 0.479, 0.6613, 0.8403], ["O", 0.0508, 0.0824, 0.7996], ["O", 0.4105, 0.2804, 0.9458], ["O", 0.769, 0.4271, 0.5886], ["Hf", 0.8403, 0.8423, 0.5502], ["O", 0.266, 0.071, 0.8199], ["O", 0.2245, 0.5155, 0.6249], ["O", 0.8177, 0.6793, 0.5301], ["O", 0.2336, 0.6994, 0.5303], ["O", 0.367, 0.4882, 0.525], ["O", 0.5061, 0.5141, 0.9304], ["Hf", 0.9349, 0.5667, 0.7362], ["Hf", 0.5264, 0.6339, 0.6337], ["O", 0.0992, 0.6091, 0.96], ["O", 0.2242, 0.1238, 0.552], ["Hf", 0.2981, 0.4072, 0.8122], ["O", 0.1375, 0.6235, 0.8601], ["O", 0.0714, 0.7825, 0.656], ["O", 0.6291, 0.6299, 0.494], ["O", 0.7907, 0.664, 0.7696], ["O", 0.7966, 0.2204, 0.5378], ["O", 0.4094, 0.8733, 0.9651], ["O", 0.7313, 0.1481, 0.69], ["O", 0.641, 0.8827, 0.763], ["O", 0.519, 0.067, 0.7926], ["Hf", 0.4605, 0.3638, 0.5555], ["Hf", 0.0127, 0.6127, 0.9013], ["O", 0.4231, 0.5412, 0.6842], ["O", 0.7424, 0.8164, 0.6955], ["O", 0.7703, 0.8596, 0.8359], ["Hf", 0.6201, 0.6384, 0.9248], ["O", 0.4674, 0.312, 0.6818], ["O", 0.5254, 0.8154, 0.6285], ["O", 0.8928, 0.2576, 0.7833], ["O", 0.1224, 0.1116, 0.8887], ["O", 0.4078, 0.497, 0.849], ["O", 0.642, 0.1082, 0.4926], ["O", 0.8534, 0.9822, 0.9422], ["O", 0.3449, 0.9374, 0.5842], ["O", 0.1364, 0.0474, 0.6283], ["O", 0.2035, 0.3801, 0.945], ["Hf", 0.7295, 0.5102, 0.809], ["Hf", 0.8788, 0.093, 0.811], ["Hf", 0.5765, 0.1868, 0.6534], ["O", 0.8778, 0.8732, 0.4885], ["O", 0.271, 0.7236, 0.6214], ["Hf", 0.417, 0.1515, 0.8283], ["O", 0.5748, 0.0142, 0.6879], ["O", 0.2938, 0.9338, 0.67], ["O", 0.676, 0.3996, 0.7615], ["Hf", 0.4703, 0.3775, 0.8993], ["Hf", 0.6468, 0.7247, 0.7362], ["O", 0.5379, 0.2503, 0.8577], ["Hf", 0.1689, 0.1888, 0.7769], ["O", 0.0508, 0.1949, 0.9546], ["Hf", 0.9063, 0.3372, 0.5685], ["O", 0.9132, 0.7094, 0.8601], ["O", 0.6373, 0.5971, 0.8544], ["O", 0.3211, 0.2876, 0.8695], ["O", 0.459, 0.6884, 0.5716], ["Hf", 0.1699, 0.6909, 0.8051], ["O", 0.5391, 0.2421, 0.5942], ["O", 0.0602, 0.1066, 0.502], ["O", 0.87, 0.6289, 0.68], ["O", 0.6229, 0.6521, 0.9885], ["O", 0.9459, 0.753, 0.9366], ["Hf", 0.4579, 0.8983, 0.6766], ["Hf", 0.7933, 0.2709, 0.7315], ["O", 0.5088, 0.0331, 0.8789], ["O", 0.5287, 0.0351, 0.5629], ["Hf", 0.9098, 0.7977, 0.8023], ["Hf", 0.311, 0.6024, 0.5696], ["Hf", 0.642, 0.1618, 0.8997], ["O", 0.2185, 0.0985, 0.7279], ["O", 0.6766, 0.8884, 0.5487], ["Hf", 0.618, 0.9564, 0.8232], ["O", 0.9613, 0.4522, 0.8891], ["O", 0.9027, 0.4908, 0.7939], ["Hf", 0.4934, 0.8627, 0.5617], ["Hf", 0.862, 0.1175, 0.6426], ["O", 0.3348, 0.2574, 0.7853], ["O", 0.1329, 0.3411, 0.8215], ["O", 0.8767, 0.936, 0.7666], ["O", 0.2682, 0.8931, 0.8784], ["O", 0.7507, 0.1119, 0.7664], ["Hf", 0.0441, 0.3502, 0.6837], ["Hf", 0.1422, 0.984, 0.8479], ["O", 0.5936, 0.4267, 0.5255], ["O", 0.7295, 0.0762, 0.8533], ["O", 0.8617, 0.7787, 0.6077], ["O", 0.0922, 0.3039, 0.7404], ["O", 0.9521, 0.9773, 0.866], ["Hf", 0.9526, 0.112, 0.9122], ["O", 0.0228, 0.6868, 0.7667], ["O", 0.333, 0.2971, 0.597], ["O", 0.9275, 0.219, 0.6883], ["Hf", 0.7379, 0.985, 0.7221], ["O", 0.4634, 0.716, 0.9016], ["Hf", 0.2007, 0.88, 0.6144], ["Hf", 0.897, 0.7974, 0.6644], ["Hf", 0.2481, 0.1111, 0.6692], ["O", 0.2473, 0.6907, 0.7162], ["O", 0.482, 0.7578, 0.711], ["Hf", 0.7841, 0.4829, 0.6501], ["Hf", 0.9655, 0.3602, 0.8307], ["Hf", 0.7027, 0.0748, 0.5521], ["O", 0.3426, 0.7122, 0.8014], ["O", 0.4094, 0.1135, 0.6436], ["O", 0.4478, 0.4897, 0.6064], ["O", 0.7768, 0.3963, 0.8501], ["O", 0.6114, 0.1096, 0.9619], ["O", 0.7095, 0.1243, 0.6142], ["Hf", 0.4219, 0.8863, 0.899], ["O", 0.6718, 0.5978, 0.6084], ["Hf", 0.803, 0.3803, 0.9167]]}, "definitions": "The barrier for holes is the channel's valence edge less the insulator's, and that for electrons is the insulator's conduction edge less the channel's. By our own rule, the glass's valence edge passes over one filled level for every 20 anions, which in oxides usually puts it 0.2 to 0.7 eV under the highest, and with nitrogen can put it further. Its conduction edge passes over up to as many empty levels that are spread over fewer than ten atoms.", "run_times": ["r²SCAN and HSE06 on the channel's crystal in our DFT code (8 atoms): 28 s on 16 vCPUs (AMD EPYC).", "melt, quench and vibrations of the glass with PET-MAD, 6 runs (99 atoms): 858 to 1,550 s each on 4 vCPUs (AMD EPYC, Intel Xeon).", "r²SCAN relaxation of the glass in our DFT code, 6 runs (99 atoms): 121 to 575 s each on 16 vCPUs (AMD EPYC, Intel Xeon).", "levels of the glass in our DFT code, once with HSE06 and twice with dielectric-dependent PBE0, 6 runs (99 atoms): 457 to 883 s each on 16 vCPUs (AMD EPYC, Intel Xeon).", "melt and quench of the insulator on the channel with PET-MAD, 10 runs (238 atoms): 680 to 1,506 s each on 16 vCPUs (AMD EPYC, Intel Xeon).", "r²SCAN relaxation of the stack in our DFT code, 10 runs (238 atoms): 224 to 832 s each on 16 vCPUs (AMD EPYC, Intel Xeon)."]}